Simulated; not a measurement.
{"formula": "Be3Al2Si6O18", "space_group": "P6/mcc", "property": "the elastic constants, and the bulk, shear and Young's moduli", "method": {"name": "small strains, starting from the crystal as relaxed in RPBE", "program": "our DFT code", "run_in": "RPBE", "as_run": ["Our DFT code strained the relaxed crystal, in RPBE."], "in_general": "The cell is strained slightly along each independent direction, its atoms are relaxed, and the elastic constants are read from the stresses, in the ground state's own method and magnetic order. The moduli are Hill's means for a dense polycrystal at 0 K. They say how a perfect crystal gives at first, and nothing of when it yields or breaks. Our DFT code, VASP or ABINIT gives the forces and stresses, and our own scripts fit the constants to them. Outside our DFT code they also relax the atoms, and they correct VASP's stress for its cutoff."}, "notes": ["Our DFT code strained the relaxed crystal, in RPBE."], "values": {"bulk_modulus_in_GPa": 161, "shear_modulus_in_GPa": 71, "Young's_modulus_in_GPa": 186}, "structure": {"cell": {"a": 9.373, "c": 9.323}, "sites": [["Be", "6f", 0.5, 0, 0.25], ["Al", "4c", "1/3", "2/3", 0.25], ["Si", "12l", 0.1146, 0.3864, 0], ["O", "12l", 0.0738, 0.7655, 0], ["O", "24m", 0.1445, 0.4977, 0.1456]], "relaxed_in": "RPBE", "starting_structure": "a measured one from the Crystallography Open Database"}, "notes_on_the_results": {"notes": ["Elastic constants in GPa (atoms relaxed under strains of about 1%, x along a and y in the plane of a and b): C₁₁ = 275, C₁₂ = 114, C₁₃ = 105, C₃₃ = 255, C₄₄ = 59.1.", "A polycrystal, by Hill's mean: bulk modulus 161 GPa, shear modulus 71.0 GPa, Young's modulus 186 GPa, Poisson's ratio 0.31."]}, "run_times": {"this_calculation": ["Our DFT code, RPBE relaxation in a fixed cell for the elastic constants, 5 runs (58 atoms, 36 k-points): from 18 s (3 steps) to 90 s (7 steps) on 16 vCPUs (AMD EPYC), summing to 3.6 min."]}}